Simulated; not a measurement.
{"formula": "TiNbCu", "space_group": "P4/nmm", "property": "Bader charges", "method": {"name": "r²SCAN, with Bader's analysis of the density", "program": "our DFT code", "known_error": "In our tests on over 100 crystals, our DFT code's and VASP's mean charges of an element differed by 0.01 e in the median, and by about 0.3 e at most, in perchlorates, where our DFT code's match a calculation with all the electrons."}, "notes": ["A Bader charge is not an oxidation state: in a salt it's usually smaller, and in an alloy it also counts how the atoms share the space.", "Our own script averages the atoms' charges, and gives any maximum of the density on a bond between two like atoms of a non-metal or metalloid to those atoms.", "Electrons between the atoms, as in an electride, count as an atom's unless the density has a maximum there."], "values": {"mean_charges_e": {"Ti": 1.07, "Nb": -0.36, "Cu": -0.71}, "mean_basin_volumes_Å3": {"Ti": 11.5, "Nb": 19.1, "Cu": 15.7}}, "structure": {"origin_choice": 2, "cell": {"a": 3.21, "c": 8.986}, "sites": [["Ti", "2c", 0.25, 0.25, 0.2258], ["Nb", "2c", 0.25, 0.25, 0.5896], ["Cu", "2c", 0.25, 0.25, 0.9302]], "relaxed_in": "r²SCAN", "starting_structure": "a calculated one from the Alexandria database"}, "ground_state": {"method": "r²SCAN", "program": "our DFT code", "energy_above_hull_meV_per_atom": 21, "magnetic_order": "none"}, "run_times": {"this_property": ["Our DFT code, r²SCAN single point with Bader charges (6 atoms, 968 k-points): 17 s on 4 vCPUs (AMD EPYC)."]}}